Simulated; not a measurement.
{"formula": "CuMg2GaSe4", "space_group": "I-42m", "property": "piezoelectric response", "method": {"name": "r²SCAN, from the Berry phases and stresses of strained cells, the Born charges and the vibrations at Γ, at 0 K", "program": "dft", "known_error": "In our tests of r²SCAN on three crystals like wurtzite, d₃₃ was 2 to 20% from the measured one, and a soft crystal's coefficients, or those whose electrons' and atoms' parts largely cancel, can be much further off."}, "notes": ["The coefficients are the independent ones of one domain, in Voigt's notation, with x along a and y in the plane of a and b. e is for a held strain, and d for a free crystal.", "The remaining notes are on the crystal's structure and ground state.", "r²SCAN puts Cu's and Ag's filled d levels too high, so such a compound's gap is typically 0.6 to 1.1 eV too narrow, and can close."], "caution": "Some of these results are doubtful; see the notes after them.", "values": {"largest_longitudinal_e_C_per_m2": 0.16, "largest_longitudinal_d_pC_per_N": 2.7, "largest_shear_d_pC_per_N": 5.7, "size_of_hydrostatic_d_pC_per_N": 0.0, "largest_longitudinal_g_mV_m_per_N": 35.6, "largest_thickness_coupling_k2_percent": 0.3, "largest_shear_thickness_coupling_k2_percent": 1.2, "largest_clamped_film_e31f_C_per_m2": 0.17, "largest_harvesting_figure_GPa": 0.4, "e_C_per_m2": {"e14": -0.16, "e36": -0.09}, "d_pC_per_N": {"d14": -5.7, "d36": -2.7}, "elastic_constants_GPa": {"C11": 74.5, "C12": 49.0, "C13": 48.6, "C33": 79.4, "C44": 28.9, "C66": 34.0}}, "structure": {"cell": {"a": 5.779, "c": 11.509}, "sites": [["Cu", "2a", 0, 0, 0], ["Mg", "4d", 0, 0.5, 0.25], ["Ga", "2b", 0, 0, 0.5], ["Se", "8i", 0.2481, 0.2481, 0.3837]], "relaxed_in": "r²SCAN", "starting_structure": "a calculated one, made by putting other elements into a structure from the Materials Project or the Crystallography Open Database and relaxing it with the learned potential PET-OMat"}, "ground_state": {"method": "r²SCAN", "program": "dft", "energy_above_hull_meV_per_atom": 30, "magnetic_order": "none"}, "notes_on_the_results": {"notes": ["The longitudinal e is largest in size along (x, y, z) = (0.58, 0.58, 0.58), at −0.16 C/m². Of that, +0.61 comes from the electrons with the atoms held, and −0.77 from the atoms' shifts.", "A plate's most nearly longitudinal thickness vibration has a coupling k² of up to 0.3%, with the plate's normal along (x, y, z) = (0.58, 0.58, 0.58). Along it, the static permittivity with the cell held is 8.5, and the stiffness against stretching is 99 GPa. A shear thickness vibration's k² is up to 1.2%, with the normal along the lattice's [110]. Its motion is along (x, y, z) = (0.00, 0.00, 1.00), with an e of 0.16 C/m² in size and a stiffness at zero field of 28.9 GPa. The static permittivity along that normal is 8.6.", "In a film that its substrate holds in the plane, the transverse coefficient e₃₁,f, which is the charge on its faces for a stretch in the plane, is up to 0.17 C/m² in size, with the film's normal along (x, y, z) = (0.57, 0.57, 0.59). With that normal, e₃₁,f is +0.17 C/m² for a stretch along (x, y, z) = (−0.42, −0.42, 0.81), against +0.12 for one across that. Of the +0.17, −0.53 comes from the electrons with the atoms held, and +0.70 from the atoms' shifts. The harvesting figure e₃₁,f²/ε is up to 0.4 GPa, with the normal along (x, y, z) = (0.57, 0.57, 0.59), where the film's relative permittivity is 8.6.", "In size, the largest longitudinal d is 2.7 pC/N, along (x, y, z) = (0.58, 0.58, 0.58). The largest voltage coefficient g of a plate with electrodes on its faces, which is d over the free crystal's permittivity, both along its normal, is 35.6 mV m/N, along (x, y, z) = (0.58, 0.58, 0.58). The largest shear coefficient of any cut is 5.7 pC/N in size, with the field along a, and the shear in the plane normal to the field. The crystal isn't polar, so an equal pressure on all sides gives no polarisation.", "The electrons' and the atoms' parts largely cancel, so e and the figures that follow from it are rough."]}, "run_times": {"this_property": ["r²SCAN DFPT Γ-point phonons, permittivity and Born charges with their ground state (8 atoms, 147 k-points, further k-points of its own for the field's response): 2.2 min on 4 vCPUs (Intel Xeon 6975P-C).", "r²SCAN single point with Berry-phase polarisation, 5 runs (8 atoms, 6×6×6 k-mesh): 28 to 64 s each on 4 vCPUs, summing to 3.9 min.", "Together these used 24 vCPU-minutes."]}}